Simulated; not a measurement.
{"formula": "ZrOS", "space_group": "P2_13", "property": "point defect", "of": {"defect": "O vacancy"}, "method": {"name": "HSE06 supercell at one k-point, with the atoms held where r²SCAN left them after a search in PBEsol, and corrected for its size", "program": "VASP 6.6.1, with our DFT code for the band gap and the permittivities, and pydefect 0.10.1 for the correction", "known_error": "Seven anion vacancies' levels were 0.5 eV from measured ones on average."}, "notes": ["Charges from +2 to 0 were calculated, in a supercell of 48 atoms whose images lie 9.9 Å apart. There, at one mean-value k-point, away from Γ, VASP relaxed six defect structures with PBEsol, and then, with r²SCAN, the best at each charge that the defect held. A relaxation stops, often at its first step in the second functional, once it is predicted to gain under 4 meV more in the first or 8 meV in the second, and that gain is counted. One that runs out of steps may have up to 50 meV left. The size correction (after Kumagai and Oba) uses a static permittivity of 16.9.", "The remaining notes are on the crystal's structure and ground state.", "The gap in r²SCAN is typically 20 to 30% too narrow, by our tests."], "caution": "Some of these results are doubtful; see the notes after them.", "values": {"host_band_gap_eV": 3.54, "stable_charges": [2, 1, 0], "further_charges_may_be_stable": true, "transition_levels": [{"charges": "+2/+1", "above_valence_band_eV": 1.77, "below_conduction_band_eV": 1.77}, {"charges": "+1/0", "above_valence_band_eV": 2.28, "below_conduction_band_eV": 1.26}]}, "structure": {"cell": {"a": 5.723}, "sites": [["Zr", "4a", 0.3213, 0.3213, 0.3213], ["O", "4a", 0.905, 0.905, 0.905], ["S", "4a", 0.5821, 0.5821, 0.5821]], "relaxed_in": "r²SCAN", "starting_structure": "a measured one from the Crystallography Open Database"}, "ground_state": {"method": "r²SCAN", "program": "our DFT code", "energy_above_hull_meV_per_atom": 0, "magnetic_order": "none"}, "notes_on_the_results": {"notes": ["VASP then ran HSE06 on three of the defect's structures and on the perfect cell, with the atoms held. Those are the states that were stable in r²SCAN or might become so, and the hybrid hasn't tested any other charge. The valence-band top is the perfect cell's highest level, moved by r²SCAN's step from its k-point to the true top, and the gap of 3.5 eV is HSE06's by our DFT code.", "As the Fermi level rises through the gap, the defect's charge goes from +2 to +1, then 0. (+2/+1) lies 1.77 eV above the valence-band top and 1.77 eV below the conduction-band bottom. (+1/0) lies 2.28 eV above the valence-band top and 1.26 eV below the conduction-band bottom. No negative state was found to be stable in the gap.", "Counting from the valence-band top, the study from r²SCAN's energies, in the same gap, has (+2/+1) at 1.70 eV; (+1/0) at 2.26 eV.", "At a charge of +2, its 3 nearest Zr (at first 2.09 Å away) move about 0.3 Å outwards. At a charge of +1, with one unpaired electron and 87% of the atoms' spin on three Zr, its 3 nearest Zr (at first 2.09 Å away) move about 0.15 Å outwards. At a charge of 0, its 3 nearest Zr (at first 2.09 Å away) move about 0.05 Å outwards.", "No run was made at a negative charge, since the search stops where PBEsol shows no level of the defect's own for more electrons, so such a state isn't ruled out.", "The study in r²SCAN has these doubts, which the hybrid hasn't tested. With the Fermi level at the valence-band top, S on O's site and a distant vacancy of S together cost 0.7 eV less, so there this vacancy may turn into such a pair.", "HSE06 often makes so wide a gap too narrow, by a few tenths of an eV or, in the widest, by over 2 eV, so levels may lie further from one edge or both than is given, and one just inside the true gap may be missed.", "The remaining notes are on the crystal's structure and ground state.", "An estimate puts this formula's other structure higher. It rests on a stored DFT result in our DFT code's r²SCAN+rVV10, shifted by a fit to the scale of our DFT code's r²SCAN. Only the shift depends on a structure that a learned potential relaxed."]}, "run_times": {"this_property": ["Our DFT code, r²SCAN single point (12 atoms, 54 k-points): 7 s on 4 vCPUs (AMD EPYC).", "Our DFT code, HSE06 single point with band energies (12 atoms, 54 k-points, bands at 3 k-points): 35 s on 16 vCPUs (AMD EPYC).", "Our DFT code, r²SCAN single point with band energies (12 atoms, 5×5×5 k-mesh, bands at 4 k-points): 8 s on 4 vCPUs (AMD EPYC).", "Our DFT code, r²SCAN DFPT Γ-point phonons, permittivity and Born charges with their ground state (12 atoms, 54 k-points, further k-points of its own for the field's response): 15 s on 16 vCPUs (AMD EPYC).", "pydefect, finite-size charge corrections, 8 runs: 2 s each on 4 vCPUs (Intel Xeon), summing to 16 s.", "Its runs, timed or not, include those on the perfect crystal, and the semilocal search for the defect's structures."]}}